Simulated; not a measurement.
{"property": "core-level binding energies and their shifts (XPS)", "surface": "α-cristobalite SiO₂(101) with 2.4 OSiMe₃ and 2.4 OH per nm²", "species": "NiCp2 (bis(cyclopentadienyl)nickel), after a reaction on the surface. It has become C11H13Ni (with CH3 from the slab, bonded to the surface's Si). Within the adsorbate 2 Ni–C bonds opened. Within the slab 1 Si–C bond opened.", "structure_from": "r²SCAN+rVV10 in our DFT code relaxed it, after a search with a learned potential. That search was for the whole adsorbate and met this product on the way, so other products may lie lower, and the barrier to it wasn't calculated. In that functional it lies at -0.55 eV from the clean slab and the free adsorbate.", "series": ["Core levels of the products of the adsorption of the compounds MCp2 on α-cristobalite SiO₂(101) with 2.4 OSiMe₃ and 2.4 OH per nm², changing the central atom M", "Core levels of the products of the adsorption of NiCp2 on the metals, nitrides and oxides that meet in selective deposition, changing the surface"], "slab": "The slab was cut from the bulk crystal, with two sheets of tetrahedra. Its lowest layers are held at the bulk's places, and their cut bonds are capped with H. Its top was annealed with the learned potential PET-MAD-S 1.6, and r²SCAN+rVV10 then chose among several forms. SiMe₃ took the place of H in half of the silanols. Here its cell has 64 O, 36 Si, 58 H, 22 C and Ni in all, on 1.63 nm², which makes 0.61 of the added species per nm². The groups are crowded, and this is one of several ways to place them.", "definition": "A binding energy is the energy that takes one electron out of that atom's core shell, with the other electrons relaxed and the nuclei held, as in the main line of an X-ray photoelectron spectrum (XPS). It counts from the clean face's vacuum level, with the substrate's own lines held where they are on the clean face, as spectra are aligned in practice. A measured spectrum counts from the sample's Fermi level, and so lies several eV lower, so it's the distances between the lines here, the substrate's included, that compare with one. A shift is this line less the other, so that a positive one is a higher binding energy. Its initial-state part is the change in the depth of the shell's Kohn–Sham level without a hole, and its final-state part is the rest, which is negative where the hole is better screened. Satellites, multiplets and vibrations are left out.", "method": "Plane-wave PAW DFT in VASP 6.6.1, in r²SCAN, HSE06 and PBEsol, all on that one structure, with a cutoff of 450 eV, real-space projectors, Gaussian smearing of 0.05 eV, the Γ point, and the Coulomb kernel cut off across the vacuum. The PAW files are O, Si_GW, H, C and Ni. Each energy is the difference of two self-consistent total energies, with and without the hole (ΔSCF). The hole is spherical and has no spin, and the rest of the core is frozen. The runs have no spin. The electron leaves the slab. Our own classical correction turns the thin slab, with a hole in every cell, into a thick solid with one hole. It treats the hole as a charge in a layered dielectric (after Komsa and Pasquarello, Phys. Rev. Lett. 110, 095505, 2013), whose permittivity is the slab's own answer to a field in r²SCAN. With a hole the bands' fillings are held, with few or no empty bands, so VASP's warnings of too few bands and of their order are expected. The energy is minimised until a step gains under 3 meV, or for at most 16 steps (twice, if those still gain over 30), in PBEsol from the ground state's orbitals, and then in each other functional from the last one's. That aims at the state which grows out of the ground state, though where the hole pulls an empty level down, electrons can drift into it. Charges are Bader's, from critic2, and count the hole's own. They're only a rough guide to a shift, since a hole makes its atom's basin swell, and the border between two atoms of one element moves easily. So a species' gain of Bader electrons overstates what the hole draws from the slab, most of all where its atom is bonded to the surface. A bond here is a distance within about 0.4 Å of the sum of two covalent radii.", "scale": "The calculation gives only differences, so each functional is made to match one measured line of each element, which no shift depends on: Ni 2p3/2 at 852.8 eV from the Fermi level in NiAl (as given by Hsu et al., 1988), with HSE06 made to match r²SCAN on Ni(CO)4 gas instead; C 1s at 290.84 eV in CH4 gas (as given by Wang and Chong, 2025); Si 2p3/2 at 107.1 eV in SiH4 gas (our estimate from the 107.3 eV that Ozaki et al., 2016 give for Si 2p, which we take for the doublet's centre); O 1s at 539.9 eV in H2O gas (as given by Ozaki et al., 2016). ", "known_errors": "Our lab check was on OH, water and small molecules on oxides, half of them on TiO₂. r²SCAN missed 14 measured shifts between two lines of one element in one sample by 0.30 eV on average, or 11% of their mean size (HSE06 by 0.31 eV and PBEsol by 0.29 eV), and by 1.1 at most, and had the right sign in 14 of the 14 of 0.2 eV or more. It missed 4 distances between lines of unlike elements by 0.34 eV on average, or 0.16% (HSE06 by 0.26 eV and PBEsol by 0.53 eV), and by 0.5 at most. That met our own marks. It had no case like this one, with such a species on this sort of substrate, so these values' errors may be larger. A transition metal's own line in a compound is less sure: r²SCAN missed 6 measured shifts of Ti, Cr, Fe and Co between gases by 0.45 eV on average, or 18% (HSE06 by 0.30 eV). The scale of Ni is set in a metallic crystal, and carries over to other materials less well. On such scales r²SCAN's binding energies of gases were off from measurements by -0.1 to +0.1 eV for Sn, -1.2 to -0.3 eV for Ti, -1.1 to -0.3 eV for Cr, +0.3 to +0.4 eV for Fe and +0.2 to +0.9 eV for Co (at most 0.3%), and no other element was tested. A distance between such a line and another element's has that error too, and shifts between like compounds should be surer. On the molecules by which we chose the PAW files, r²SCAN's shifts differed on average from those of all-electron PySCF, whose whole core relaxes, by 0.08 eV for Ni (8%; 3 molecules; 0.23 eV in the final-state part alone), 0.05 eV for C (1%; 10 molecules; 0.03 eV in the final-state part alone), 0.18 eV for Si (7%; 6 molecules; 0.11 eV in the final-state part alone) and 0.03 eV for O (2%; 8 molecules; 0.05 eV in the final-state part alone). In tests on a few insulators and semiconductors, a line moved by 0.03 eV on average and 0.16 at most with the holes twice as far apart, at the same coverage (21 holes, in PBEsol); by 0.03 eV on average and 0.10 at most with a thicker slab (9 holes, in PBEsol); by 0.01 eV on average and 0.08 at most with a finer k-mesh (15 holes, in PBEsol); by 0.03 eV on average and 0.13 at most with a cutoff of 600 eV and exact projectors (9 holes, in r²SCAN). Between our thin slabs of one compound, the distance of the substrate's own lines from each other varies by up to about 0.4 eV (0.7 in SrTiO₃). No shift of a surface species from a free molecule was checked against measurements, and such a one also has the error of the face's vacuum level. The lines are for this coverage, and include the field of the species in the other cells. In three PBEsol tests outside metals, a quarter of the coverage moved a line by 0.14 to 0.37 eV, or 14 to 27% of the species' change to the vacuum level. A line also depends on its structure: bonds 0.02 Å shorter moved one molecule's Hf 4f by 0.22 eV.", "substrate": {"about": "Its own lines are of a hole on one atom near the clean slab's middle, which is only 7 Å under its outermost atoms, moved by their initial-state shifts to the mean of that element's atoms there.", "binding_energy_eV": {"Si 2p3/2": {"r²SCAN": 107.84, "HSE06": 107.87, "PBEsol": 107.58}, "O 1s": {"r²SCAN": 537.27, "HSE06": 537.23, "PBEsol": 537.22}}, "electronic_permittivity_in_the_slab's_middle_in_r²SCAN": 2.2, "change_of_the_vacuum_level_from_the_clean_face's_in_r²SCAN_eV": 0.05}, "lines": [{"line": "Ni 2p3/2", "atom": "Ni1", "which_is": "Ni in C10H10Ni, bonded to 8 C", "atoms_like_it_with_itself": 1, "bond_lengths_ang": {"C": "1.88 to 2.13"}, "height_over_the_clean_face's_outermost_heavy_atom_ang": 0.6, "binding_energy_eV": {"r²SCAN": 858.51, "HSE06": 858.96, "PBEsol": 858.4}, "shifts": [{"from": "free Ni(CO)4's Ni bonded to 4 C", "eV": {"r²SCAN": -3.31, "HSE06": -2.86, "PBEsol": -3.37}, "initial-state_part_in_r²SCAN_eV": -2.87, "final-state_part_in_r²SCAN_eV": -0.44}], "in_r²SCAN": {"bader_charge_without_and_with_the_hole_e": [0.58, 0.65], "species'_gain_of_bader_electrons_with_the_hole": 0.21, "correction_for_the_hole's_images_already_included_eV": 2.33}}, {"line": "C 1s", "atom": "C2", "which_is": "C in C10H10Ni, bonded to H and 2 C, and to Si of the surface", "atoms_like_it_with_itself": 1, "bond_lengths_ang": {"H": [1.1], "C": [1.52, 1.56], "surface Si": [1.88]}, "height_over_the_clean_face's_outermost_heavy_atom_ang": -0.3, "binding_energy_eV": {"r²SCAN": 288.52, "HSE06": 288.6, "PBEsol": 288.65}, "shifts": [{"from": "free CH4's C bonded to 4 H", "eV": {"r²SCAN": -2.32, "HSE06": -2.24, "PBEsol": -2.19}, "initial-state_part_in_r²SCAN_eV": 0.05, "final-state_part_in_r²SCAN_eV": -2.37}], "in_r²SCAN": {"bader_charge_without_and_with_the_hole_e": [-0.66, -1.32], "species'_gain_of_bader_electrons_with_the_hole": 0.33, "correction_for_the_hole's_images_already_included_eV": 2.29}}, {"line": "C 1s", "atom": "C3", "which_is": "C in C10H10Ni, bonded to H and 2 C, and to C of the surface", "atoms_like_it_with_itself": 1, "bond_lengths_ang": {"H": [1.1], "C": [1.52, 1.56], "surface C": [1.53]}, "height_over_the_clean_face's_outermost_heavy_atom_ang": 1.3, "binding_energy_eV": {"r²SCAN": 289.5, "HSE06": 289.57, "PBEsol": 289.58}, "shifts": [{"from": "free CH4's C bonded to 4 H", "eV": {"r²SCAN": -1.34, "HSE06": -1.27, "PBEsol": -1.26}, "initial-state_part_in_r²SCAN_eV": 0.76, "final-state_part_in_r²SCAN_eV": -2.1}], "in_r²SCAN": {"bader_charge_without_and_with_the_hole_e": [0.07, -1.0], "species'_gain_of_bader_electrons_with_the_hole": 0.61, "correction_for_the_hole's_images_already_included_eV": 2.36}}, {"line": "C 1s", "atom": "C4", "which_is": "C in C10H10Ni, bonded to H, 2 C and Ni", "atoms_like_it_with_itself": 8, "bond_lengths_ang": {"H": [1.08], "C": [1.42, 1.43], "Ni": [2.07]}, "height_over_the_clean_face's_outermost_heavy_atom_ang": -0.4, "binding_energy_eV": {"r²SCAN": 288.88, "HSE06": 288.94, "PBEsol": 288.96}, "shifts": [{"from": "free CH4's C bonded to 4 H", "eV": {"r²SCAN": -1.96, "HSE06": -1.9, "PBEsol": -1.88}, "initial-state_part_in_r²SCAN_eV": 0.47, "final-state_part_in_r²SCAN_eV": -2.43}], "in_r²SCAN": {"bader_charge_without_and_with_the_hole_e": [-0.17, -1.25], "species'_gain_of_bader_electrons_with_the_hole": 0.15, "range_of_the_like_atoms'_initial-state_shifts_from_this_one_eV": [-0.1, 0.23], "correction_for_the_hole's_images_already_included_eV": 2.31}}, {"line": "Si 2p3/2", "atom": "Si5", "which_is": "surface Si bonded to O and 2 C, and to C of the species", "atoms_like_it_with_itself": 1, "bond_lengths_ang": {"O": [1.67], "C": [1.85, 1.86], "species C": [1.88]}, "height_over_the_clean_face's_outermost_heavy_atom_ang": -1.3, "binding_energy_eV": {"r²SCAN": 105.36, "HSE06": 105.38, "PBEsol": 105.3}, "shifts": [{"from": "the substrate's own line", "eV": {"r²SCAN": -2.48, "HSE06": -2.49, "PBEsol": -2.28}, "initial-state_part_in_r²SCAN_eV": -1.93, "final-state_part_in_r²SCAN_eV": -0.55}], "in_r²SCAN": {"bader_charge_without_and_with_the_hole_e": [2.89, 2.14], "correction_for_the_hole's_images_already_included_eV": 2.22}}, {"line": "C 1s", "atom": "C6", "which_is": "surface C bonded to 3 H, and to C of the species", "atoms_like_it_with_itself": 1, "bond_lengths_ang": {"H": [1.09, 1.09, 1.09], "species C": [1.53]}, "height_over_the_clean_face's_outermost_heavy_atom_ang": 2.0, "binding_energy_eV": {"r²SCAN": 289.44, "HSE06": 289.46, "PBEsol": 289.45}, "in_r²SCAN": {"bader_charge_without_and_with_the_hole_e": [-0.01, -1.1], "correction_for_the_hole's_images_already_included_eV": 2.44}}], "agreement_of_the_functionals": {"shifts_whose_sign_they_agree_on": 5, "shifts_whose_sign_they_disagree_on": 0, "their_mean_span": "0.20 eV, or 9% of the shifts' mean size"}, "clean_face's_top_atoms'_binding_energies_in_r²SCAN_eV": ["C bonded to 3 H and Si, 0.0 Å deep: 289.00", "Si bonded to O and 3 C, 1.4 Å deep: 105.70", "Si bonded to 4 O, 4.9 Å deep: 107.86", "C bonded to 3 H and Si, 0.8 Å deep: 288.84", "C bonded to 3 H and Si, 1.9 Å deep: 288.60", "Si bonded to 4 O, 4.3 Å deep: 107.73"], "structure": {"about": "In Å, with z along the outward normal. The atoms with lines are numbered, and the rest of the species and the slab's nearest atoms follow.", "cell_ang": [[12.857, 0.0, 0.0], [-2.052, 12.692, 0.0], [0.0, 0.0, 25.0]], "atoms": ["Ni1 0.00 0.00 0.00", "C2 -0.69 -2.64 -0.87", "C3 -0.86 -2.53 0.68", "C4 -0.96 1.56 -0.96", "Si5 -2.26 -2.67 -1.89", "C6 -0.81 -3.88 1.41", "C 1.20 -1.44 0.00", "C 0.29 -1.62 1.08", "C 0.37 -1.59 -1.16", "H 2.26 -1.20 0.04", "H 0.57 -1.51 2.12", "H -1.82 -2.05 0.93", "H -0.23 -3.62 -1.07", "H 0.74 -1.43 -2.17", "C -1.59 1.32 0.29", "C 0.40 1.95 -0.71", "C 0.61 1.93 0.68", "C -0.60 1.50 1.30", "H -2.62 1.04 0.45", "H -1.41 1.50 -1.93", "H 1.12 2.20 -1.48", "H 1.54 2.14 1.20", "H -0.75 1.36 2.36", "H 0.14 -4.38 1.21", "H -0.90 -3.74 2.49", "H -1.62 -4.53 1.08", "O -1.99 -3.49 -3.32", "C -2.76 -0.95 -2.37", "C -3.57 -3.68 -1.03", "H 2.09 -3.86 -1.00", "H -2.85 -0.30 -1.51", "H -0.96 -5.53 -2.23", "H 2.34 3.84 -0.32", "H -1.98 -0.52 -3.02", "H -0.63 -5.91 -0.53", "H -3.20 -4.70 -0.89", "H -4.46 -3.75 -1.66", "H -3.70 -0.94 -2.92", "O -0.26 2.38 -3.95", "H 1.66 -3.75 -2.71", "H -3.86 -3.29 -0.06", "H 3.59 2.61 -0.19", "H 3.98 0.28 -1.21", "H -4.99 0.60 -0.57", "H 0.02 4.54 -0.64", "C -0.40 -6.19 -1.56", "C 2.15 -4.39 -1.96"]}, "run_times": ["the ground state of a slab in VASP, in PBEsol and then r²SCAN and then HSE06, with its answer to a field (181 atoms): 2,211 s on 16 vCPUs (Intel Xeon).", "a core hole of a slab in VASP, in PBEsol and then r²SCAN and then HSE06, 6 runs (181 atoms): 1,073 to 2,307 s each on 16 vCPUs (AMD EPYC, Intel Xeon)."]}